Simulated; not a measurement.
{"formula": "TlHg2CdF8", "space_group": "Pmmm", "property": "relaxed structure and formation energy", "method": {"name": "r²SCAN", "program": "our DFT code", "known_error": "On oxides and halides in our tests, it missed measured formation enthalpies by 0.07 eV per atom and volumes by 1% on average. Its competing phases and elements may have used any of our builds. Put on one zero, their energies agreed within 0.13 meV per atom in nine of ten, but about one magnetic run in fifty ended in another state."}, "notes": ["A learned potential took the relaxation's first steps, and DFT finished it. No distortion of lower symmetry was looked for, except any that an order of spins or orbitals brings, so the crystal may be unstable against one.", "The values with spin–orbit coupling rest on a further run, with no atom moved. All the others leave it out. In our tests on six compounds, our DFT code and VASP differed by 0.01 eV per atom on average in the coupling's effect on the formation energy.", "The hull is built from a list of measured and predicted phases of these elements, in the same method. Most of those were relaxed by a learned potential and then loosely by DFT, which in a few left the potential's cell as it was.", "Without spin–orbit coupling, which lowers free atoms of Tl, Pb, Bi and Po, the cohesive energy is too high.", "The states at the Fermi level are averaged over about 0.1 eV.", "A label such as F1 counts that element's sites, in the structure's order.", "Our list of phases has no other structure of this formula, so none was compared."], "structure": {"cell": {"a": 3.917, "b": 5.541, "c": 7.872}, "sites": [["Tl", "1a", 0, 0, 0], ["Hg", "2t", 0.5, 0.5, 0.2571], ["Cd", "1c", 0, 0, 0.5], ["F", "2o", 0.5, 0.2495, 0], ["F", "2p", 0.5, 0.2392, 0.5], ["F", "4u", 0, 0.2466, 0.2578]], "relaxed_in": "r²SCAN", "before_relaxation": {"source": "a calculated one from the Alexandria database", "space_group": "Pmmm", "cell": {"a": 3.994, "b": 5.641, "c": 7.991}, "sites": [["Tl", "1a", 0, 0, 0], ["Hg", "2t", 0.5, 0.5, 0.2569], ["Cd", "1c", 0, 0, 0.5], ["F", "2o", 0.5, 0.2475, 0], ["F", "2p", 0.5, 0.2392, 0.5], ["F", "4u", 0, 0.2463, 0.2567]]}}, "values": {"formation_energy_eV_per_atom": -1.902, "energy_above_hull_meV_per_atom": 33, "cohesive_energy_eV_per_atom": 2.83, "band_gap_eV": 0.0, "states_at_fermi_level_per_eV_per_atom": 0.09, "unenhanced_sommerfeld_coefficient_mJ_per_K2_per_mol_of_atoms": 0.21, "density_g_per_cm3": 8.46, "volume_Å3_per_atom": 14.24, "magnetic_order": "none", "formation_energy_with_spin_orbit_eV_per_atom": -1.876, "band_gap_with_spin_orbit_eV": 0.0, "states_at_fermi_level_with_spin_orbit_per_eV_per_atom": 0.09, "dimensions_of_bonding": 3, "is_polar": false, "nearest_neighbours_Å": {"Cd–F": 2.35, "Hg–F": 2.4, "Tl–F": 2.4}, "neighbours": {"Tl": "8 F (4 at 2.40 and 4 at 2.45 Å) [TlF₈ cube]", "Hg": "8 F (2 at 2.40, 4 at 2.41 and 2 at 2.45 Å) [HgF₈ cube]", "Cd": "8 F (4 at 2.35 and 4 at 2.37 Å) [CdF₈ cube]", "F1": "2 Tl at 2.40 Å and 2 Hg at 2.45 Å", "F2": "2 Cd at 2.37 Å and 2 Hg at 2.40 Å", "F3": "1 Cd at 2.35 Å, 2 Hg at 2.41 Å and 1 Tl at 2.45 Å"}, "shortest_distances_of_other_pairs_Å": {"Hg–Hg": 3.82, "Hg–Cd": 3.89, "Tl–Tl": 3.92, "Cd–Cd": 3.92, "Tl–Cd": 3.94, "Tl–Hg": 3.95}, "lowest_mixture_of_other_formulas": [{"formula": "HgF2", "space_group": "Fm-3m", "share_of_atoms": 0.5, "formation_energy_eV_per_atom": -1.614, "structure_is_from": "the Materials Project"}, {"formula": "CdF2", "space_group": "Fm-3m", "share_of_atoms": 0.25, "formation_energy_eV_per_atom": -2.495, "structure_is_from": "the Materials Project"}, {"formula": "TlF2", "space_group": "C2/c", "share_of_atoms": 0.25, "formation_energy_eV_per_atom": -2.018, "structure_is_from": "OQMD"}], "energy_above_that_mixture_meV_per_atom": 33}, "notes_on_the_results": {"notes": ["Through its 8 F, Tl shares edges with 2 Tl, 8 Hg and 2 Cd. Through its 8 F, Hg shares edges with 4 Tl, 4 Hg and 4 Cd. Through its 8 F, Cd shares edges with 2 Tl, 8 Hg and 2 Cd.", "The formation energy is relative to hcp Tl, solid Hg, hcp Cd and F₂ molecules.", "No lower state came from starting with parallel spins.", "Its Fermi level lies about 1.7 eV above a gap of about 1.1 eV, with 1 electron between them for every 12 atoms."]}, "run_times": {"relaxation_and_ground_state": ["The learned potential PET-MAD, first guess at the structure, which DFT may not use (12 atoms): 11 s on 4 vCPUs (Intel Xeon).", "Our DFT code, r²SCAN single point, 4 runs (12 atoms): from 10 s (108 k-points, light settings) to 18 s (108 k-points, spin-polarised, light settings) on 4 vCPUs (Intel Xeon), summing to 53 s.", "Our DFT code, r²SCAN relaxation, 2 runs (12 atoms): 10 s (210 k-points, 7 steps) and 17 s (540 k-points, 2 steps) on 16 vCPUs (Intel Xeon).", "Our DFT code, r²SCAN single point with band energies (12 atoms, 280 k-points, bands at 212 k-points): 10 s on 16 vCPUs (Intel Xeon).", "Our DFT code, r²SCAN single point with density of states (12 atoms, 108 k-points, 864-point k-mesh for the density of states): 14 s on 16 vCPUs (Intel Xeon).", "Our DFT code, r²SCAN+SOC single point with density of states (12 atoms, 108 k-points, 864-point k-mesh for the density of states): 62 s on 16 vCPUs (Intel Xeon).", "Together these used 34 vCPU-minutes."]}}